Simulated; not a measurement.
{"material": "amorphous SiO₂/largely crystalline HfO₂ with an oxide layer of 75% Dy and 25% Rb", "family": "dipole layers between amorphous silica and largely crystalline hafnia", "design": {"dopant": "Rb", "codopant": "Dy", "share": 75}, "added_cations_1e14_per_cm2": {"Dy": 5.44, "Rb": 1.81}, "method": "Learned potentials made this structure. NEP89 quenched the two films, and PET-MAD relaxed them, and then, with every mass set to 25 u, melted the middle of the stack at 5000 K, held it at 3200 K for 4.5 ps, cooled it to 1400 K in 9 ps and then to 100 K, and relaxed it. r²SCAN in our DFT code at 500 eV (PAW, Γ point, dipole correction) then relaxed it for up to 12 steps, towards 0.12 eV/Å. Atoms tagged 0 stayed where the potentials put them, and those tagged 2 moved as one body. The undoped stacks' and crystalline oxides' values were calculated beforehand in our DFT code, with the same PAW files. A threshold shift is the vacuum step of a blank, which is the same stack with a layer of HfO₂, less this stack's. The learned potential is poor for open 4f shells, so it melted Y in place of Dy, and only the DFT relaxation tells the two apart. There Dy is trivalent, with its 4f electrons held in the core, so their levels are left out of the gap.", "check_against_measurements": "This method missed its check: for six elements, differences between mean shifts were 0.32 V off, where 0.25 was allowed and predicting no change gives 0.44. That supports a large change's direction, and not its size. The other quantities are unchecked. Measured with Dy alone, in other stacks: about −0.25 V from a 1 nm cap, of which an unknown share reached the interface (Van Elshocht et al., Journal of Vacuum Science and Technology B 27, 209, 2009). No measured shift was compared for Rb.", "limits": "There is no silicon channel, gate metal or fixed charge, and the layer was put at the interface by hand. The potentials have no explicit long-range electrostatics. PET-MAD's energies favour large dipoles more than r²SCAN's do, so it probably exaggerates differences between layers. The slab's free faces can set its gap. The melt's height is fixed by an assumed volume for each oxide, which the added thickness mostly repeats.", "note": "This is one small glass. Its step scatters from glass to glass by 0.6 to 1.2 V, depending on the layer, so only the mean of many is a prediction. A state's shares are as our DFT code divides it among the atoms, and another division would give other shares.", "caution": "Some of these results are doubtful; see the notes after them.", "zero_of_the_shifts": "The blank only adds HfO₂ to HfO₂, which should shift nothing, yet its vacuum step lies 0.26 ± 0.05 V from that of the stack with no layer, for an unknown cause. So the zero of these shifts is unsure by about that much, and those from the blank were mostly more negative than the measured ones.", "threshold_shift_of_all_cells_V": {"mean": -0.789, "standard_error": 0.092, "cells": 127, "mean_from_the_stack_with_no_layer": -0.521}, "r2SCAN": {"vacuum_step_hafnia_less_silica_eV": -1.521, "slab_gap_eV": 4.211, "highest_filled_state_shares": {"O": 0.95, "Si": 0.02, "Hf": 0.0, "Dy": 0.02, "Rb": 0.0}, "lowest_empty_state_shares": {"O": 0.4, "Si": 0.0, "Hf": 0.6, "Dy": 0.0, "Rb": 0.0}, "threshold_shift_V": 0.125, "largest_force_left_eV_per_angstrom": 0.09, "dopants": {"Dy": {"effective_coordination_number": 4.85, "oxygen_bond_angstrom": 2.219, "share_of_its_oxygens_on_Si": 0.52, "share_of_its_oxygens_on_Hf": 0.56}, "Rb": {"effective_coordination_number": 7.14, "oxygen_bond_angstrom": 3.072, "share_of_its_oxygens_on_Si": 0.6, "share_of_its_oxygens_on_Hf": 0.53}}, "Si_O_Si_bridges": 41, "oxygens_on_one_Si": 14, "O_O_bonds": 0}, "structure_from_the_learned_potentials": {"cell_angstrom": [10.5, 10.5, 29.0], "elements": "O O Si O Si O O O O O Si Si O O O O O O O Si O O Si O O O O O Si O O O O Si O Si O Si O O Si O O O Si O O O Si O Si Si Si Si Si O O O O O O O O O Si Si Si Si O Si O Si O O O Hf O O O O O O O Hf Hf O O O O O Hf Hf O O O O O O Hf Hf O O Hf O Hf O O Hf Hf O Hf Hf O O Hf O Hf O O Hf O O O O O O Hf O Hf O O Hf O O O Hf O Hf Hf O O Hf Hf O Dy Dy Rb Dy Dy Dy O O O O O O O Rb O Dy O O", "tags": "111011001000011111000100110010101011101010011011010000000011000001111111212212121112222111212211112111111221122112221222212122221122111211222112111111111111111111", "positions_angstrom": [[2.109, 6.026, 14.919], [10.231, 4.293, 9.243], [1.347, 0.668, 9.152], [2.556, 7.418, 8.544], [2.142, 2.229, 11.721], [0.646, 2.118, 12.362], [2.048, 0.667, 7.717], [3.734, 3.728, 5.784], [1.437, 9.614, 9.684], [0.396, 8.59, 7.5], [4.088, 7.032, 8.194], [5.14, 9.681, 6.665], [4.251, 5.845, 7.107], [3.508, 8.061, 15.954], [1.498, 8.432, 14.02], [5.479, 3.399, 11.741], [0.25, 7.419, 9.884], [3.092, 6.364, 11.464], [7.866, 5.01, 7.395], [4.957, 4.532, 6.468], [5.914, 10.472, 7.867], [8.237, 0.005, 9.052], [1.022, 4.642, 8.358], [4.654, 8.32, 7.404], [3.403, 1.939, 12.761], [6.518, 8.926, 10.088], [7.579, 8.41, 7.696], [7.849, 2.363, 8.134], [9.715, 1.252, 12.111], [9.134, 9.117, 5.623], [8.786, 1.453, 13.424], [1.551, 3.405, 7.446], [7.06, 4.416, 9.774], [1.189, 8.236, 8.848], [5.799, 0.368, 11.887], [2.066, 5.189, 10.99], [4.57, 8.416, 11.593], [7.139, 3.821, 8.214], [5.791, 6.011, 11.739], [9.204, 5.132, 5.252], [3.141, 4.79, 14.958], [6.347, 9.361, 5.59], [3.873, 10.435, 5.992], [2.179, 5.129, 9.366], [5.971, 9.313, 11.596], [7.524, 7.031, 5.508], [6.863, 8.712, 12.797], [10.399, 1.31, 8.838], [2.306, 0.413, 6.134], [2.162, 1.421, 10.325], [7.704, 5.474, 5.846], [7.001, 9.549, 8.69], [0.225, 5.644, 5.639], [2.143, 3.384, 5.904], [7.676, 8.526, 6.07], [5.615, 3.677, 7.685], [6.231, 4.824, 5.44], [2.024, 1.841, 5.4], [4.884, 6.665, 9.523], [8.871, 1.89, 10.803], [0.423, 7.21, 5.183], [0.58, 5.734, 7.233], [1.295, 9.807, 5.468], [1.266, 4.502, 5.075], [0.193, 8.676, 5.908], [4.552, 6.898, 11.086], [6.533, 4.539, 11.318], [8.833, 1.481, 9.212], [7.884, 4.786, 12.151], [4.504, 3.132, 13.042], [7.373, 5.444, 15.236], [2.03, 7.641, 15.295], [9.182, 6.871, 22.09], [0.589, 2.058, 16.82], [7.433, 9.624, 23.864], [5.685, 8.335, 23.484], [9.002, 0.247, 18.177], [2.187, 4.351, 21.901], [9.145, 8.124, 18.073], [3.936, 1.941, 23.923], [7.405, 0.236, 20.225], [6.381, 9.925, 15.284], [0.451, 5.662, 20.246], [9.189, 3.093, 23.489], [0.434, 0.507, 22.39], [5.69, 4.343, 21.904], [0.438, 1.941, 23.918], [3.752, 0.655, 16.176], [7.044, 2.487, 16.646], [7.466, 5.301, 20.162], [9.183, 8.336, 23.483], [9.038, 9.371, 19.725], [3.93, 9.626, 23.858], [7.434, 7.184, 23.911], [3.708, 8.407, 19.197], [9.248, 7.193, 12.394], [3.222, 3.237, 18.474], [0.638, 8.391, 19.632], [7.434, 5.752, 22.384], [4.932, 9.594, 16.449], [5.752, 0.016, 18.105], [3.995, 0.171, 20.356], [5.555, 9.362, 19.741], [1.922, 0.559, 18.36], [0.031, 1.533, 18.645], [3.932, 7.186, 23.91], [3.934, 4.381, 23.856], [2.197, 4.451, 19.682], [7.215, 1.444, 18.369], [0.43, 9.627, 23.855], [3.933, 5.754, 22.384], [5.7, 4.323, 19.776], [7.284, 8.205, 19.904], [7.438, 1.939, 23.925], [3.935, 0.507, 22.396], [0.436, 4.382, 23.852], [0.347, 6.964, 18.274], [5.688, 9.594, 21.906], [2.185, 6.874, 22.086], [5.689, 3.09, 23.491], [2.187, 1.622, 22.102], [9.385, 5.494, 18.126], [5.684, 6.868, 22.094], [0.264, 0.296, 20.296], [2.182, 9.597, 21.9], [9.187, 4.346, 21.901], [2.187, 3.093, 23.486], [5.688, 1.618, 22.109], [2.251, 9.714, 19.787], [8.755, 2.693, 18.955], [9.185, 1.622, 22.105], [7.436, 0.505, 22.397], [4.005, 5.412, 20.161], [2.049, 5.787, 18.193], [0.616, 3.167, 19.706], [2.183, 8.338, 23.48], [4.385, 5.183, 15.927], [2.604, 2.036, 16.969], [0.434, 5.756, 22.379], [7.439, 4.38, 23.859], [9.178, 9.597, 21.904], [9.373, 4.371, 19.783], [6.179, 4.119, 15.944], [0.435, 7.186, 23.906], [7.484, 6.793, 18.22], [0.534, 8.297, 12.035], [10.181, 3.855, 14.648], [7.472, 6.723, 13.347], [9.418, 5.712, 10.623], [4.043, 6.597, 17.714], [2.571, 3.729, 11.379], [10.146, 10.224, 11.93], [5.736, 7.981, 17.63], [3.82, 4.536, 13.501], [0.982, 7.74, 16.545], [0.712, 5.514, 11.755], [5.937, 5.081, 17.898], [9.925, 10.004, 15.544], [5.552, 2.793, 14.274], [6.733, 0.842, 13.74], [5.961, 2.501, 19.449], [2.5, 3.427, 15.483]]}, "structure_after_r2SCAN": {"cell_angstrom": [10.5, 10.5, 29.0], "elements": "O O Si O Si O O O O O Si Si O O O O O O O Si O O Si O O O O O Si O O O O Si O Si O Si O O Si O O O Si O O O Si O Si Si Si Si Si O O O O O O O O O Si Si Si Si O Si O Si O O O Hf O O O O O O O Hf Hf O O O O O Hf Hf O O O O O O Hf Hf O O Hf O Hf O O Hf Hf O Hf Hf O O Hf O Hf O O Hf O O O O O O Hf O Hf O O Hf O O O Hf O Hf Hf O O Hf Hf O Dy Dy Rb Dy Dy Dy O O O O O O O Rb O Dy O O", "tags": "111011001000011111000100110010101011101010011011010000000011000001111111212212121112222111212211112111111221122112221222212122221122111211222112111111111111111111", "positions_angstrom": [[2.062, 5.932, 14.774], [10.243, 4.274, 9.244], [1.326, 0.658, 9.136], [2.556, 7.418, 8.544], [2.128, 2.215, 11.683], [0.633, 2.135, 12.328], [2.048, 0.667, 7.717], [3.734, 3.728, 5.784], [1.413, 9.61, 9.688], [0.396, 8.59, 7.5], [4.088, 7.032, 8.194], [5.14, 9.681, 6.665], [4.251, 5.845, 7.107], [3.486, 7.921, 15.819], [1.52, 8.384, 13.905], [5.484, 3.376, 11.652], [0.254, 7.393, 9.871], [3.104, 6.339, 11.456], [7.866, 5.01, 7.395], [4.957, 4.532, 6.468], [5.914, 10.472, 7.867], [8.22, 0.006, 9.098], [1.022, 4.642, 8.358], [4.654, 8.32, 7.404], [3.396, 1.891, 12.694], [6.483, 8.912, 10.065], [7.579, 8.41, 7.696], [7.849, 2.363, 8.134], [9.698, 1.282, 12.095], [9.134, 9.117, 5.623], [8.761, 1.487, 13.397], [1.551, 3.405, 7.446], [7.088, 4.427, 9.765], [1.189, 8.236, 8.848], [5.796, 0.351, 11.885], [2.079, 5.168, 10.973], [4.59, 8.387, 11.63], [7.139, 3.821, 8.214], [5.805, 5.992, 11.732], [9.204, 5.132, 5.252], [3.078, 4.685, 14.824], [6.347, 9.361, 5.59], [3.873, 10.435, 5.992], [2.185, 5.139, 9.35], [5.979, 9.3, 11.583], [7.524, 7.031, 5.508], [6.923, 8.702, 12.739], [10.379, 1.285, 8.813], [2.306, 0.413, 6.134], [2.146, 1.405, 10.296], [7.704, 5.474, 5.846], [7.001, 9.549, 8.69], [0.225, 5.644, 5.639], [2.143, 3.384, 5.904], [7.676, 8.526, 6.07], [5.615, 3.677, 7.685], [6.231, 4.824, 5.44], [2.024, 1.841, 5.4], [4.886, 6.666, 9.524], [8.871, 1.924, 10.787], [0.423, 7.21, 5.183], [0.58, 5.734, 7.233], [1.295, 9.807, 5.468], [1.266, 4.502, 5.075], [0.193, 8.676, 5.908], [4.561, 6.881, 11.089], [6.548, 4.528, 11.302], [8.822, 1.483, 9.207], [7.883, 4.771, 12.163], [4.495, 3.087, 12.935], [7.304, 5.473, 15.247], [2.007, 7.541, 15.163], [9.118, 6.706, 21.888], [0.521, 1.892, 16.604], [7.368, 9.458, 23.661], [5.621, 8.17, 23.282], [8.933, 0.104, 17.972], [2.122, 4.186, 21.698], [9.091, 7.987, 17.875], [3.872, 1.776, 23.72], [7.339, 0.09, 20.025], [6.406, 9.817, 15.209], [0.383, 5.518, 20.046], [9.124, 2.927, 23.286], [0.37, 0.342, 22.187], [5.626, 4.178, 21.701], [0.374, 1.776, 23.715], [3.728, 0.544, 15.952], [6.973, 2.394, 16.48], [7.408, 5.161, 19.965], [9.119, 8.171, 23.28], [8.981, 9.23, 19.522], [3.865, 9.46, 23.656], [7.369, 7.018, 23.708], [3.619, 8.261, 19.015], [9.28, 7.168, 12.404], [3.137, 3.085, 18.253], [0.572, 8.248, 19.45], [7.37, 5.587, 22.182], [4.891, 9.482, 16.284], [5.661, -0.09, 17.938], [3.929, 0.019, 20.156], [5.494, 9.208, 19.535], [1.866, 0.413, 18.142], [-0.034, 1.39, 18.431], [3.867, 7.02, 23.708], [3.87, 4.215, 23.654], [2.128, 4.297, 19.468], [7.154, 1.305, 18.18], [0.366, 9.461, 23.652], [3.868, 5.589, 22.182], [5.644, 4.176, 19.6], [7.243, 8.062, 19.717], [7.374, 1.774, 23.723], [3.871, 0.342, 22.194], [0.372, 4.217, 23.649], [0.285, 6.82, 18.097], [5.624, 9.428, 21.703], [2.121, 6.708, 21.884], [5.624, 2.924, 23.288], [2.123, 1.456, 21.9], [9.33, 5.348, 17.925], [5.62, 6.702, 21.891], [0.204, 0.158, 20.088], [2.118, 9.432, 21.698], [9.122, 4.181, 21.698], [2.123, 2.928, 23.284], [5.623, 1.453, 21.906], [2.185, 9.581, 19.587], [8.693, 2.541, 18.774], [9.121, 1.457, 21.902], [7.372, 0.339, 22.195], [3.935, 5.261, 19.956], [1.981, 5.641, 17.996], [0.547, 3.029, 19.486], [2.119, 8.172, 23.277], [4.3, 5.034, 15.832], [2.533, 1.887, 16.746], [0.369, 5.591, 22.176], [7.375, 4.214, 23.656], [9.114, 9.432, 21.701], [9.307, 4.224, 19.579], [6.13, 4.061, 15.835], [0.37, 7.021, 23.704], [7.429, 6.655, 18.028], [0.508, 8.329, 11.967], [10.091, 3.832, 14.645], [7.485, 6.715, 13.333], [9.436, 5.674, 10.642], [3.988, 6.47, 17.587], [2.589, 3.699, 11.316], [10.117, 10.251, 11.924], [5.675, 7.887, 17.517], [3.819, 4.491, 13.394], [0.941, 7.645, 16.392], [0.724, 5.458, 11.743], [5.866, 4.974, 17.749], [9.895, 9.882, 15.333], [5.539, 2.76, 14.168], [6.728, 0.825, 13.735], [5.91, 2.364, 19.266], [2.406, 3.318, 15.288]]}, "notes_on_the_results": {"known_limit": "Where our DFT code holds a lanthanide's 4f shell in the core, it uses pslibrary's PAW files with an added f projector. That projector was set by agreement with VASP, so a repeat in VASP isn't wholly independent. "}, "run_times": ["melt and quench of 2 cells with the learned potential PET-MAD, 64 runs (162 atoms): 2,013 to 7,165 s each on 4 vCPUs (AMD EPYC, Intel Xeon).", "r²SCAN relaxation in our DFT code, 127 runs (162 atoms): 134 to 1,082 s each on 16 vCPUs (AMD EPYC, Intel Xeon).", "HSE06 single point in our DFT code, 4 runs (162 atoms): 441 to 840 s each on 16 vCPUs (AMD EPYC, Intel Xeon)."]}